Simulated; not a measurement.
{"formula": "AsSBr", "space_group": "P2_1/c", "property": "Bader charges", "method": {"name": "r²SCAN+rVV10, with Bader's analysis of the density", "program": "our DFT code", "known_error": "In our tests on over 100 crystals, our DFT code's and VASP's mean charges of an element differed by 0.01 e in the median, and by about 0.3 e at most, in perchlorates, where our DFT code's match a calculation with all the electrons."}, "notes": ["A Bader charge is not an oxidation state: in a salt it's usually smaller, and in an alloy it also counts how the atoms share the space.", "Our own script averages the atoms' charges, and gives any maximum of the density on a bond between two like atoms of a non-metal or metalloid to those atoms.", "The remaining notes are on the crystal's structure and ground state.", "The gap in r²SCAN+rVV10 is typically 20 to 30% too narrow, by our tests."], "structure": {"cell": {"a": 8.374, "b": 4.098, "c": 12.841, "beta": 134.98}, "sites": [["As", "4e", 0.0032, 0.1555, 0.3615], ["S", "4e", 0.2191, 0.0388, 0.3192], ["Br", "4e", 0.3052, 0.4824, 0.5789]], "relaxed_in": "r²SCAN+rVV10", "starting_structure": "a calculated one from the Open Quantum Materials Database"}, "values": {"mean_charges_e": {"As": 0.94, "S": -0.55, "Br": -0.39}, "mean_basin_volumes_Å3": {"As": 18.9, "S": 25.6, "Br": 33.4}}, "ground_state": {"method": "r²SCAN+rVV10", "program": "our DFT code", "energy_above_hull_meV_per_atom": 0, "magnetic_order": "none"}, "run_times": {"this_property": ["Our DFT code, r²SCAN+rVV10 single point with Bader charges (12 atoms, 120 k-points): 13 s on 16 vCPUs (Intel Xeon)."]}}